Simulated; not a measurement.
{"formula": "Sc3Pd2Ge4", "space_group": "C2/m", "property": "plasma frequency and Fermi velocity", "method": {"name": "r²SCAN", "program": "The DFT code and BoltzTraP2 26.3.1", "known_error": "In our tests on 28 metals, its plasma frequencies missed the measured ones by 13% in the median and were mostly too high, most of all in the magnets Fe and FeSn, at 1.7 and 2.6 times the measured."}, "notes": ["BoltzTraP2 interpolated the bands from 988 irreducible k-points. The sums over the Fermi surface are at 300 K, without spin–orbit coupling. The plasma frequency is Drude's, unscreened. All electrons are taken to have one mean free path λ, which isn't calculated. Correlations that make electrons heavier are left out."], "values": {"plasma_frequency_eV": 3.09, "rms_fermi_velocity_1e5_m_per_s": 4.48, "resistivity_times_mean_free_path_1e-16_ohm_m2": 24.1, "lowest_plasma_frequency_eV": 1.97, "highest_plasma_frequency_eV": 3.66, "resistivity_times_mean_free_path_along_best_axis_1e-16_ohm_m2": 17.6, "resistivity_times_mean_free_path_along_worst_axis_1e-16_ohm_m2": 53.0}, "structure": {"cell": {"a": 10.539, "b": 4.082, "c": 7.94, "beta": 109.44}, "sites": [["Sc", "2a", 0, 0, 0], ["Sc", "4i", 0.372, 0, 0.3076], ["Pd", "4i", 0.3091, 0, 0.6368], ["Ge", "4i", 0.0676, 0, 0.3924], ["Ge", "4i", 0.2965, 0, 0.9402]], "relaxed_in": "r²SCAN", "starting_structure": "a calculated one from the Alexandria database"}, "ground_state": {"method": "r²SCAN", "program": "dft", "energy_above_hull_meV_per_atom": 53, "magnetic_order": "none"}, "notes_on_the_results": {"notes": ["The plasma frequency is 3.66 eV along b, 3.37 along a and 1.97 normal to the ab plane, with a root mean square of 3.09. On their own k-mesh, these sums have 0.33 states per eV and atom at the Fermi level.", "The resistivity times λ is 17.6 × 10⁻¹⁶ Ω m² along b, 20.4 along a and 53.0 normal to the ab plane, with a harmonic mean of 24.1."]}, "run_times": {"this_property": ["r²SCAN single point with band energies, 5 runs (9 atoms, 288 k-points): from 11 s (bands at 134 k-points) to 29 s (bands at 988 k-points) on 16 vCPUs (AMD EPYC), summing to 92 s.", "BoltzTraP2, band interpolation and Boltzmann transport, 3 runs (9 atoms, 5 bands): from 3 s (134 irreducible k-points) to 6 s (988 irreducible k-points) on 4 vCPUs (AMD EPYC), summing to 12 s.", "Together these used 25 vCPU-minutes."]}}